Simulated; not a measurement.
{"property": "how strain changes a hop's barrier", "host": "θ-Al2O3", "formula": "Al2O3", "defect": "Y on a site of Al paired with a vacancy of Al", "symbol": "Y_Al–v_Al", "method": "Plane-wave PAW DFT, in a supercell of 190 sites with one k-point away from Γ, Gaussian smearing of 0.01 eV and no symmetry, at 0 K and without vibrations, dispersion or spin–orbit coupling. The starts are the lowest form and the highest saddle of the lowest path for long-range travel that a search with elastic bands had found in r²SCAN, without strain and with an older build. That path keeps the vacancy within 5.0 Å of the guest. r²SCAN relaxed the atoms to 0.005 eV/Å without strain, and to 0.01 at each strain of the series. The saddle, to twice those forces, came from a minimum-mode search that tested its curvature and order once but not its ends, and was mostly followed by relaxations across that mode and our own Newton steps along it. HSE06 and PBEsol each moved the atoms again, without strain. Each method has its own lattice and elastic constants, and its cutoff's middle is 570 eV in r²SCAN, 510 eV in HSE06 and 510 eV in PBEsol. Each relaxed cell was searched for lower electronic states. A strained one starts from the unstrained structure and magnetic order, so another form may come lower under strain. Dipoles come from the stress less the perfect supercell's, averaged over the defect's own symmetry. Charged formation energies have Kumagai and Oba's correction, with r²SCAN's static permittivity and its slope in the strain. Their dipoles take the band edge's own slope, in place of the program's estimated offset. A barrier is a plain difference of energies.", "known_error": "This kind missed its check against measurements. The main methods missed five measured migration volumes, all small, by 93% of their mean size on average. Only one was in a host with a gap, germanium, where r²SCAN has the right sign but over twice the size. No saddle's anisotropy was checked. A migration volume can depend on the supercell's size, mostly in oxides and Ge. In r²SCAN a larger supercell changed 13 of 77 migration volumes by over 10% and 0.5 Å³, with a median of 19% among those. Ten of them were among the 32 in oxides, and two among the five in Ge.", "definitions": "Strain and stress are positive in tension. The conventional cell's a lies along x and its b in the plane of x and y, and tensors are listed as xx, yy, zz, yz, xz and xy. The elastic dipole is minus the formation energy's slope in the strain, with the atoms' chemical potentials fixed. The relaxation volume is that energy's slope in the pressure, where 1 Å³ is 6.24 meV/GPa. It's the crystal's change of volume at a fixed number of sites. An atom's listed neighbours are only its nearest, and may leave out bonds that are over about a tenth longer. So these volumes and the series leave out the new site that a vacancy's atom may take elsewhere, which its formation volume and enthalpy would include. A charged defect's values depend on where its electrons go, and have the Fermi level tied to the valence band's top unless they name the conduction band. Where a strain splits either edge, dipoles and slopes take its mean. The barrier is the saddle's energy over the lowest form's, which needn't lie beside it, and leaves out the defect's formation. The migration dipole is the saddle's less the mean over the lowest form's orientations, and a positive migration volume means that pressure raises the barrier. Under biaxial strain the crystal is a film on the named plane with a free face, and under uniaxial stress a bar along the named direction with free sides, both by linear elasticity.", "notes": ["Another saddle on the path lay within 0.15 eV of this one, and could become the highest under strain.", "Another form lay within 0.15 eV of the lowest, and could fall below it under strain.", "This charge needn't be the stable one at a given Fermi level.", "The series changes the barrier by more than the margin at which the search met another path's top. No such rival was strained, so at the larger strains this needn't be the barrier to travel.", "Without strain, one such path runs only along one line, or any equivalent one, and the search found none as low that spreads further."], "host_crystal": {"space_group": "C2/m", "a_b_c_Å": {"r²SCAN": [11.809, 2.91, 5.621], "HSE06": [11.802, 2.908, 5.615], "PBEsol": [11.814, 2.919, 5.635]}, "β_in_r²SCAN_degrees": 104.1, "volume_per_atom_Å3": {"r²SCAN": 9.37, "HSE06": 9.35, "PBEsol": 9.42}, "bulk_modulus_GPa": {"r²SCAN": 203, "HSE06": 203, "PBEsol": 190}, "elastic_constants_in_r²SCAN_GPa": {"C11": 298, "C12": 123, "C13": 147, "C15": -30, "C22": 428, "C23": 71, "C25": 16, "C33": 444, "C35": 17, "C44": 83, "C46": 23, "C55": 113, "C66": 133}, "band_gap_eV": {"r²SCAN": 5.57, "HSE06": 6.6, "PBEsol": 4.55}, "gap_under_pressure_meV_per_GPa": {"r²SCAN": 44.9, "HSE06": 45.4, "PBEsol": 44.9}}, "lowest_form": {"charge": -3, "net_spin_μB": 0, "structure_in_r²SCAN": {"point_group_within_0.1_Å": "1", "in_words": "One Y lies between the sites, with 3 O at 1.99 to 2.12 Å, 3 O at 2.41 to 2.50 Å and 1 O at 2.72 Å. One Al lies between the sites, with 6 O at 1.84 to 1.98 Å. A site of Al, which in the perfect crystal has 4 neighbours at a mean 1.76 Å, is empty, with 4 O at 1.78 to 1.95 Å from its middle. A site of Al, which in the perfect crystal has 4 neighbours at a mean 1.76 Å, is empty, with 4 O at 1.74 to 1.96 Å from its middle. A site of Al, which in the perfect crystal has 4 neighbours at a mean 1.76 Å, is empty, with 1 O at 1.65 Å and 3 O at 2.03 to 2.24 Å from its middle. The host's other largest moves are O by 0.54 Å.", "nearest_atoms_Å": ["Al -0.81 1.01 0.50", "Y 1.22 -0.97 -0.62", "O -0.19 -3.27 -0.99", "O -0.93 -0.45 1.75", "O -0.90 2.38 1.75", "O -0.59 -0.18 -0.89", "O 1.06 0.87 1.06", "O -2.55 1.07 -0.23", "O -0.40 2.41 -0.84", "O 2.16 0.84 -2.06", "O -3.33 0.95 2.89", "O 1.33 -1.94 1.25", "O 2.26 -1.98 -2.17", "O 3.55 -0.54 -0.20"]}, "Bader_charges_and_volumes_in_r²SCAN": "Y +2.22 e and 11.8 Å³; Al +2.59 e and 3.1 Å³; the perfect host's Al +2.59 e and 3.3 Å³; the perfect host's O -1.73 e and 13.4 Å³", "elastic_dipole_eV": {"r²SCAN": [24.4, -5.2, 24.1, 1.5, -5.3, -7.8], "HSE06": [24.5, -5.0, 24.2, 1.5, -6.0, -7.4], "PBEsol": [22.3, -5.8, 21.5, 1.3, -4.9, -7.2]}, "relaxation_volume_Å3": {"r²SCAN": 11.9, "HSE06": 12.0, "PBEsol": 11.2}, "relaxation_volume_with_the_Fermi_level_at_the_conduction_band_Å3": {"r²SCAN": -9.7, "HSE06": -9.9, "PBEsol": -10.3}}, "saddle": {"charge": -3, "net_spin_μB": 0, "structure_in_r²SCAN": {"point_group_within_0.1_Å": "1", "in_words": "One Y has 4 O at 1.98 to 2.13 Å and 1 O at 2.62 Å, and lies 0.18 Å from a site of Al, which in the perfect crystal has 4 neighbours at a mean 1.76 Å. One Al lies between the sites, with 3 O at 1.72 to 1.91 Å. A site of Al, which in the perfect crystal has 4 neighbours at a mean 1.76 Å, is empty, with 2 O at 1.58 to 1.69 Å and 2 O at 1.90 to 1.97 Å from its middle. A site of Al, which in the perfect crystal has 6 neighbours at a mean 1.93 Å, is empty, with 6 O at 1.94 to 2.25 Å from its middle. The host's other largest moves are O by 0.48 Å, O by 0.43 Å, O by 0.35 Å and O by 0.32 Å.", "nearest_atoms_Å": ["Al -0.01 0.83 0.28", "Y -0.98 -2.12 0.14", "O -2.10 -0.52 -0.21", "O -1.87 2.12 -0.13", "O 0.19 0.63 -1.41", "O -0.59 0.64 1.94", "O 1.32 2.14 0.68", "O 3.97 0.64 -0.14", "O -0.63 -2.28 2.16", "O 1.27 -0.89 0.67", "O 0.39 -2.31 -1.43", "O -2.10 -3.90 -0.23", "O 2.28 -0.97 -2.03", "O 2.20 2.33 -2.00"]}, "Bader_charges_and_volumes_in_r²SCAN": "Y +2.13 e and 12.2 Å³; Al +2.58 e and 3.7 Å³", "elastic_dipole_eV": {"r²SCAN": [9.6, 19.1, 33.1, 0.7, -8.0, 0.0], "HSE06": [9.6, 19.0, 33.4, 0.7, -8.4, 0.1], "PBEsol": [8.3, 16.9, 29.5, 0.5, -7.6, 0.2]}, "relaxation_volume_Å3": {"r²SCAN": 14.6, "HSE06": 14.5, "PBEsol": 13.2}, "relaxation_volume_with_the_Fermi_level_at_the_conduction_band_Å3": {"r²SCAN": -7.0, "HSE06": -7.3, "PBEsol": -8.3}}, "agreement_of_the_methods": "Each of the defect's volumes and slopes has 3 methods. Of the 7 that aren't close to zero, they agree on every sign, and their range is a median 9% of the largest size.", "series_in_r²SCAN": {"hydrostatic_pressure": {"volume_change_%": [-1.5, 0.0, 1.5], "pressure_GPa": [3.14, 0.0, -2.97], "lowest_form": {"mean_distance_from_Y_to_its_3_nearest_O_Å": [2.064, 2.073, 2.083], "mean_distance_from_an_empty_site_of_Al_to_its_neighbours_less_any_that_has_left_its_site_Å": [1.881, 1.893, 1.907]}, "saddle": {"mean_distance_from_Y_to_its_4_nearest_O_Å": [2.057, 2.065, 2.073], "mean_distance_from_an_empty_site_of_Al_to_its_neighbours_less_any_that_has_left_its_site_Å": [1.931, 1.947, 1.963]}, "barrier_eV": [3.154, 3.103, 3.052]}, "biaxial_strain_on_(0 0 1)": {"strain_%": [-2.0, -1.0, 0.0, 1.0, 2.0], "stress_GPa": [-8.51, -4.3, 0.0, 4.27, 8.45], "volume_change_per_unit_strain": 1.5, "lowest_form": {"mean_distance_from_Y_to_its_3_nearest_O_Å": [2.06, 2.064, 2.073, 2.087, 2.101], "mean_distance_from_an_empty_site_of_Al_to_its_neighbours_less_any_that_has_left_its_site_Å": [1.877, 1.883, 1.893, 1.906, 1.921]}, "saddle": {"mean_distance_from_Y_to_its_4_nearest_O_Å": [2.052, 2.058, 2.065, 2.073, 2.082], "mean_distance_from_an_empty_site_of_Al_to_its_neighbours_less_any_that_has_left_its_site_Å": [1.92, 1.931, 1.947, 1.964, 1.984]}, "barrier_eV": [3.291, 3.166, 3.103, 3.071, 3.054]}, "uniaxial_stress_along_[1 0 0]": {"strain_%": [-1.0, 0.0, 1.0], "stress_GPa": [-2.09, 0.0, 2.14], "volume_change_per_unit_strain": 0.45, "lowest_form": {"mean_distance_from_Y_to_its_3_nearest_O_Å": [2.068, 2.073, 2.079], "mean_distance_from_an_empty_site_of_Al_to_its_neighbours_less_any_that_has_left_its_site_Å": [1.892, 1.893, 1.897]}, "saddle": {"mean_distance_from_Y_to_its_4_nearest_O_Å": [2.063, 2.065, 2.068], "mean_distance_from_an_empty_site_of_Al_to_its_neighbours_less_any_that_has_left_its_site_Å": [1.942, 1.947, 1.953]}, "barrier_eV": [2.86, 3.103, 3.347]}}, "run_times": ["r²SCAN relaxation and search for lower states of the perfect supercell, in the DFT code (190 atoms): 121 s on 8 vCPUs (AMD EPYC).", "r²SCAN relaxation and search for lower states, in the DFT code (189 atoms): 356 s on 8 vCPUs (Intel Xeon).", "r²SCAN relaxations and searches for lower states under strain of the perfect supercell, in the DFT code, 3 runs (190 atoms): 175 to 450 s each on 8 vCPUs (AMD EPYC).", "r²SCAN relaxations and searches for lower states under strain, in the DFT code (189 atoms): 2,277 s on 8 vCPUs (Intel Xeon).", "r²SCAN saddle search and search for lower states, in the DFT code (189 atoms): 716 s on 8 vCPUs (Intel Xeon).", "r²SCAN saddle searches and searches for lower states under strain, in the DFT code (189 atoms): 1,900 s on 8 vCPUs (Intel Xeon).", "HSE06 relaxation and search for lower states of the perfect supercell, in the DFT code (190 atoms): 25 s on one H200.", "HSE06 relaxation and search for lower states, in the DFT code (189 atoms): 25 s on one H100.", "HSE06 saddle search and search for lower states, in the DFT code (189 atoms): 60 s on one H100.", "PBEsol relaxation and search for lower states of the perfect supercell, in the DFT code (190 atoms): 55 s on 8 vCPUs (AMD EPYC).", "PBEsol relaxation and search for lower states, in the DFT code (189 atoms): 120 s on 8 vCPUs (AMD EPYC 9755).", "PBEsol saddle search and search for lower states, in the DFT code (189 atoms): 110 s on 8 vCPUs (Intel Xeon)."]}